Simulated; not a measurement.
{"formula": "Cs2Mn(CO3)2", "space_group": "R-3m", "property": "band gap", "method": {"name": "HSE06, without phonons or spin–orbit coupling", "program": "dft"}, "notes": ["Whether the gap is direct is judged in the zone of the magnetic cell, which is twice as large as the crystal's primitive cell and folds its bands.", "Excitations within a partly filled d shell can absorb light far below this gap.", "The remaining notes are on the crystal's structure and ground state.", "r²SCAN+U can choose the wrong magnetic order, or give one to a crystal that really has none."], "structure": {"cell": {"a": 5.409, "c": 20.589}, "sites": [["Cs", "6c", 0, 0, 0.2152], ["Mn", "3a", 0, 0, 0], ["C", "6c", 0, 0, 0.3922], ["O", "18h", 0.1379, 0.8621, 0.6064]], "relaxed_in": "r²SCAN+U (U = 1.7 eV on Mn)", "starting_structure": "a calculated one from the Alexandria database"}, "values": {"band_gap_eV": 5.58, "gap_type": "direct", "least_direct_gap_eV": 5.58, "sizes_of_the_largest_moments_within_atomic_spheres_μB": {"Mn": 4.35}}, "ground_state": {"method": "r²SCAN+U", "program": "dft", "energy_above_hull_meV_per_atom": 37, "band_gap_eV": 4.56, "magnetic_order": "antiferromagnetic"}, "notes_on_the_results": {"on_the_method": {"known_error": "We have no test on such salts of divalent manganese, and in our tests on ten ionic halides without moments, to which it gave 4 to 6 eV, HSE06 was 1.1 to 2.6 eV narrower than the measured band gap."}}, "run_times": {"this_property": ["HSE06 single point with band energies (22 atoms, 18 k-points, bands at 7 k-points, spin-polarised): 1.9 min on 16 vCPUs (Intel Xeon)."]}}